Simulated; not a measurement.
{"material": "amorphous Sc₀.₈Si₀.₂O₁.₆ on Ge", "family": "amorphous insulators on silicon, germanium and other cubic channels", "design": {"channel": "Ge", "host": "Sc", "guest": "Si", "share": 0.2, "nitrogen": 0}, "what": "one periodic stack of amorphous Sc₀.₈Si₀.₂O₁.₆ and Ge(001), with two interfaces", "formula": "Sc40Ge88O96Si10", "method": "A stack is periodic, with two abrupt interfaces on Ge(001), and has no native oxide, interlayer, hydrogen or fixed charge. The insulator has just enough extra anions to take the electrons of the faces' cut bonds. The insulator was melted and quenched between the faces by the learned potential PET-MAD, with every mass set to 25 u, under restraints that keep the channel whole, its back bonds free of anions, the anions apart and the film unpolarised. Then r²SCAN relaxed it for up to about eight steps at one k-point, with the channel's inner planes held, and lined up the two sides by the potentials at their atoms. The insulator's edges are medians over 6 cells of the glass alone, which PET-MAD quenched and r²SCAN relaxed. They are from PBE0 with 1/ε∞ of exact exchange, in one snapshot of PET-MAD's zero-point and 300 K vibrations. The channel's edges are HSE06's at r²SCAN's lattice, with the valence edge raised as spin–orbit coupling raises r²SCAN's. The code is our DFT code, but for the channel's lattice and spin–orbit shift and the glass's ε∞, which are VASP's.", "check_against_measurements": {"summary": "This method failed its check, against internal photoemission from one group on 12 channels and photoemission from seven groups on silicon. Between channels, a change in the insulator's conduction edge over the channel's valence edge was 0.68 eV off (root mean square), where 0.5 was allowed and predicting no change gives 0.70. A change of insulator was 0.69 eV off for electrons, against 0.64, and 0.87 for holes, against 0.92. Without silica, both were about twice as far off as predicting no change. Against internal photoemission, the conduction edges of insulators other than silica lay 0.5 eV too low on silicon, on average, and 0.5 eV too high on germanium. Barriers for holes were 0.7 eV too high on average, and Al₂O₃'s and HfO₂'s on silicon 0.9 to 2.3 eV too high. Nine of the alloy channels weren't compared, SiGe among them. The channel's gap, which the barrier for electrons subtracts, is unchecked, as are the density, the permittivity and the bonds.", "properties": {}}, "caveats": ["The potential feels no long-range field, and it sets where the ions near the interface end up, and so the interface's dipole. Melting eight pairs again in r²SCAN moved their mean barriers by up to 0.7 eV, and the standard errors leave that out.", "A stack has a gap if r²SCAN gives it over 0.3 eV at its one k-point. The others are averaged in, and the mean is unsound if they are the majority.", "By our own rule, a cell is partly crystallised if its cations' strongest Bragg peak is over half a perfect crystal's. Glassy ones have 0.15 to 0.4 of it, and some lie between.", "The hybrid's gaps of these glasses can miss those of real films by about 2 eV either way. Silica's is 9.9 eV against a measured 8.9 (Afanas'ev and Stesmans, 2000)."], "this_stack": {"electron_barrier_ev": 2.838, "hole_barrier_ev": 3.03, "r2scan_gap_at_one_k_point_ev": 0.76}, "mean_of_all_stacks": {"electron_barrier_ev": 3.012, "hole_barrier_ev": 2.857, "percent_with_a_gap": 80.0}, "partly_crystallised": false, "strongest_bragg_peak_of_the_cations": 0.238, "mean_atom_of_the_channel_faces": {"bonds_to_insulator_anions": 2.0, "bonds_to_insulator_cations": 0.0, "bonds_along_the_face": 0.0, "share_with_under_four_bonds": 0.0}, "largest_force_left_ev_angstrom": 0.106, "quench_ps": 13.8, "structure_from_learned_potential": {"lattice_angstrom": [[11.361, 0.0, 0.0], [0.0, 11.361, 0.0], [0.0, 0.0, 32.604]], "sites_fractional": [["Ge", 0.9741, 0.9881, 0.4427], ["Ge", 0.2828, 0.285, 0.4351], ["Ge", 0.9985, 0.5036, 0.4298], ["Ge", 0.1963, 0.716, 0.4424], ["Ge", 0.4911, 0.0201, 0.4401], ["Ge", 0.8038, 0.2899, 0.4417], ["Ge", 0.493, 0.4877, 0.4426], ["Ge", 0.7501, 0.7922, 0.4426], ["Ge", 0.1332, 0.382, 0.3904], ["Ge", 0.3724, 0.1331, 0.3919], ["Ge", 0.1124, 0.8733, 0.3971], ["Ge", 0.3691, 0.629, 0.3997], ["Ge", 0.6364, 0.3784, 0.3982], ["Ge", 0.8813, 0.1325, 0.3953], ["Ge", 0.6165, 0.8906, 0.3947], ["Ge", 0.8607, 0.6381, 0.3963], ["Ge", 0.0059, 0.2507, 0.3495], ["Ge", 0.2453, 0.9977, 0.3517], ["Ge", 0.995, 0.751, 0.3503], ["Ge", 0.2574, 0.5072, 0.3491], ["Ge", 0.5078, 0.2533, 0.3508], ["Ge", 0.7509, 0.0072, 0.3507], ["Ge", 0.4979, 0.7517, 0.3527], ["Ge", 0.7487, 0.5043, 0.3508], ["Ge", 0.125, 0.125, 0.3049], ["Ge", 0.375, 0.375, 0.3049], ["Ge", 0.125, 0.625, 0.3049], ["Ge", 0.375, 0.875, 0.3049], ["Ge", 0.625, 0.125, 0.3049], ["Ge", 0.875, 0.375, 0.3049], ["Ge", 0.625, 0.625, 0.3049], ["Ge", 0.875, 0.875, 0.3049], ["Ge", 0.0, 0.0, 0.2613], ["Ge", 0.25, 0.25, 0.2613], ["Ge", 0.0, 0.5, 0.2613], ["Ge", 0.25, 0.75, 0.2613], ["Ge", 0.5, 0.0, 0.2613], ["Ge", 0.75, 0.25, 0.2613], ["Ge", 0.5, 0.5, 0.2613], ["Ge", 0.75, 0.75, 0.2613], ["Ge", 0.125, 0.375, 0.2178], ["Ge", 0.375, 0.125, 0.2178], ["Ge", 0.125, 0.875, 0.2178], ["Ge", 0.375, 0.625, 0.2178], ["Ge", 0.625, 0.375, 0.2178], ["Ge", 0.875, 0.125, 0.2178], ["Ge", 0.625, 0.875, 0.2178], ["Ge", 0.875, 0.625, 0.2178], ["Ge", 0.0, 0.25, 0.1742], ["Ge", 0.25, 0.0, 0.1742], ["Ge", 0.0, 0.75, 0.1742], ["Ge", 0.25, 0.5, 0.1742], ["Ge", 0.5, 0.25, 0.1742], ["Ge", 0.75, 0.0, 0.1742], ["Ge", 0.5, 0.75, 0.1742], ["Ge", 0.75, 0.5, 0.1742], ["Ge", 0.125, 0.125, 0.1307], ["Ge", 0.375, 0.375, 0.1307], ["Ge", 0.125, 0.625, 0.1307], ["Ge", 0.375, 0.875, 0.1307], ["Ge", 0.625, 0.125, 0.1307], ["Ge", 0.875, 0.375, 0.1307], ["Ge", 0.625, 0.625, 0.1307], ["Ge", 0.875, 0.875, 0.1307], ["Ge", 0.0015, 0.9963, 0.0887], ["Ge", 0.2513, 0.2497, 0.0876], ["Ge", 0.0025, 0.4966, 0.0848], ["Ge", 0.2551, 0.746, 0.085], ["Ge", 0.5049, 0.9946, 0.0857], ["Ge", 0.7529, 0.247, 0.0855], ["Ge", 0.5029, 0.5007, 0.085], ["Ge", 0.7551, 0.7433, 0.0881], ["Ge", 0.131, 0.3719, 0.0418], ["Ge", 0.3737, 0.1211, 0.0452], ["Ge", 0.1228, 0.8715, 0.0451], ["Ge", 0.384, 0.6279, 0.0385], ["Ge", 0.6303, 0.3731, 0.0413], ["Ge", 0.8806, 0.1172, 0.0448], ["Ge", 0.6383, 0.868, 0.0445], ["Ge", 0.8709, 0.617, 0.0416], ["Ge", 0.018, 0.2258, 0.0021], ["Ge", 0.2242, 0.02, 0.0046], ["Ge", 0.985, 0.7587, 0.0019], ["Ge", 0.2752, 0.479, 0.9979], ["Ge", 0.4848, 0.2585, 0.0022], ["Ge", 0.7756, 0.9773, 0.0002], ["Ge", 0.5385, 0.7357, 0.9965], ["Ge", 0.7345, 0.5093, 0.993], ["O", 0.0883, 0.9114, 0.916], ["Sc", 0.4703, 0.4078, 0.537], ["Sc", 0.7346, 0.6844, 0.7569], ["Sc", 0.1123, 0.6926, 0.8119], ["O", 0.7356, 0.761, 0.9139], ["O", 0.4947, 0.2039, 0.8734], ["O", 0.0288, 0.4337, 0.8931], ["Sc", 0.7838, 0.4655, 0.6744], ["Sc", 0.562, 0.8898, 0.5276], ["O", 0.753, 0.1985, 0.8899], ["O", 0.9147, 0.5106, 0.6379], ["O", 0.6628, 0.2825, 0.7994], ["O", 0.5432, 0.1446, 0.641], ["O", 0.5496, 0.5199, 0.4925], ["Sc", 0.1075, 0.5848, 0.9117], ["Sc", 0.2646, 0.9191, 0.791], ["Sc", 0.1777, 0.6386, 0.7208], ["O", 0.7222, 0.6261, 0.6356], ["O", 0.7114, 0.0338, 0.9573], ["Sc", 0.9365, 0.5821, 0.5822], ["Si", 0.2482, 0.3366, 0.6951], ["O", 0.3917, 0.3758, 0.4618], ["Sc", 0.3271, 0.5481, 0.6509], ["O", 0.4098, 0.0407, 0.8023], ["O", 0.8896, 0.8878, 0.6732], ["O", 0.986, 0.5279, 0.8199], ["Si", 0.6027, 0.8171, 0.9085], ["O", 0.5056, 0.8966, 0.7385], ["Sc", 0.4547, 0.7917, 0.6031], ["Sc", 0.8835, 0.6976, 0.662], ["O", 0.9065, 0.9118, 0.865], ["Sc", 0.5617, 0.931, 0.797], ["O", 0.4333, 0.9603, 0.4862], ["Sc", 0.5226, 0.7546, 0.6995], ["O", 0.2988, 0.8038, 0.9025], ["Si", 0.1968, 0.4538, 0.5658], ["Sc", 0.1138, 0.1737, 0.5171], ["O", 0.0189, 0.6947, 0.9544], ["O", 0.5684, 0.6364, 0.7466], ["O", 0.5565, 0.4376, 0.8889], ["O", 0.5888, 0.9391, 0.8837], ["O", 0.1421, 0.324, 0.5547], ["O", 0.2022, 0.2124, 0.6642], ["O", 0.1523, 0.8523, 0.8321], ["Sc", 0.6645, 0.5764, 0.8997], ["O", 0.7765, 0.2242, 0.4908], ["O", 0.9586, 0.0862, 0.8216], ["Sc", 0.271, 0.4307, 0.8247], ["O", 0.9154, 0.3939, 0.4584], ["O", 0.1812, 0.8468, 0.5679], ["O", 0.7099, 0.7964, 0.7078], ["Si", 0.7907, 0.9171, 0.7079], ["O", 0.2255, 0.2114, 0.4767], ["Si", 0.65, 0.1653, 0.503], ["Sc", 0.3762, 0.1714, 0.7577], ["O", 0.7667, 0.575, 0.85], ["Sc", 0.522, 0.1359, 0.5798], ["O", 0.8123, 0.5848, 0.5416], ["Si", 0.0085, 0.4024, 0.8443], ["Si", 0.8922, 0.6281, 0.8385], ["O", 0.2435, 0.4269, 0.6124], ["O", 0.6148, 0.4347, 0.6454], ["Sc", 0.368, 0.6958, 0.8637], ["O", 0.4929, 0.8765, 0.6559], ["O", 0.1918, 0.4695, 0.6918], ["O", 0.4045, 0.2712, 0.5794], ["Sc", 0.4366, 0.3333, 0.9143], ["O", 0.2262, 0.5331, 0.9518], ["O", 0.272, 0.691, 0.6193], ["O", 0.7711, 0.4697, 0.9413], ["O", 0.1525, 0.8031, 0.7552], ["O", 0.1536, 0.9623, 0.6619], ["O", 0.3488, 0.6581, 0.709], ["Sc", 0.7175, 0.1957, 0.7439], ["O", 0.1078, 0.3337, 0.8182], ["O", 0.3859, 0.7783, 0.8088], ["O", 0.8635, 0.8876, 0.4607], ["O", 0.2187, 0.5798, 0.7781], ["O", 0.5243, 0.21, 0.953], ["O", 0.568, 0.524, 0.5741], ["Sc", 0.8009, 0.1877, 0.8265], ["O", 0.9722, 0.6782, 0.8766], ["O", 0.606, 0.7726, 0.5705], ["O", 0.1283, 0.1274, 0.9833], ["O", 0.3011, 0.3313, 0.8765], ["Sc", 0.0501, 0.1784, 0.7781], ["O", 0.3845, 0.3707, 0.9796], ["O", 0.536, 0.7016, 0.887], ["O", 0.906, 0.722, 0.8011], ["Si", 0.2326, 0.922, 0.917], ["O", 0.5338, 0.8284, 0.9534], ["Si", 0.6039, 0.5591, 0.6213], ["O", 0.1897, 0.0825, 0.8077], ["O", 0.2115, 0.5969, 0.8594], ["Sc", 0.6587, 0.6346, 0.531], ["O", 0.5267, 0.1814, 0.7266], ["Sc", 0.2434, 0.6911, 0.5439], ["Sc", 0.5177, 0.0206, 0.6908], ["Sc", 0.9183, 0.8186, 0.9142], ["Sc", 0.8318, 0.9125, 0.8092], ["O", 0.4277, 0.52, 0.8195], ["Sc", 0.0737, 0.994, 0.8564], ["Sc", 0.1273, 0.8055, 0.6239], ["O", 0.7075, 0.0321, 0.7069], ["O", 0.5742, 0.26, 0.5296], ["Sc", 0.248, 0.2351, 0.5979], ["O", 0.6626, 0.7738, 0.488], ["O", 0.444, 0.9782, 0.5727], ["O", 0.8852, 0.8711, 0.9802], ["O", 0.6884, 0.8092, 0.7995], ["O", 0.1055, 0.5615, 0.5606], ["O", 0.5936, 0.1292, 0.4585], ["O", 0.223, 0.778, 0.4903], ["Sc", 0.3319, 0.1565, 0.8487], ["O", 0.3267, 0.058, 0.7085], ["O", 0.3829, 0.2891, 0.804], ["Sc", 0.8577, 0.3291, 0.9123], ["O", 0.88, 0.2177, 0.7659], ["O", 0.3837, 0.3636, 0.6807], ["O", 0.6463, 0.0533, 0.5347], ["O", 0.3117, 0.5024, 0.5404], ["O", 0.7166, 0.3144, 0.7004], ["O", 0.7057, 0.0423, 0.8026], ["O", 0.94, 0.2753, 0.9602], ["O", 0.4923, 0.6334, 0.641], ["Sc", 0.6206, 0.1032, 0.9105], ["Sc", 0.0405, 0.8918, 0.7133], ["O", 0.6203, 0.6103, 0.9754], ["O", 0.8285, 0.5906, 0.7141], ["O", 0.0247, 0.0522, 0.4877], ["O", 0.0631, 0.7307, 0.6842], ["O", 0.2877, 0.9504, 0.9624], ["O", 0.0984, 0.5963, 0.4586], ["O", 0.8881, 0.3309, 0.849], ["Si", 0.1956, 0.0771, 0.689], ["Sc", 0.5362, 0.3503, 0.8306], ["Sc", 0.2979, 0.9411, 0.5356], ["O", 0.3943, 0.7791, 0.5438], ["Sc", 0.5522, 0.2908, 0.6749], ["O", 0.8827, 0.9155, 0.7478], ["O", 0.9707, 0.7349, 0.609], ["O", 0.2514, 0.0364, 0.8866], ["Sc", 0.4076, 0.6309, 0.7724], ["O", 0.0954, 0.0707, 0.7255], ["O", 0.2152, 0.0973, 0.5589], ["O", 0.2307, 0.2748, 0.7391]]}, "structure_after_r2scan": {"lattice_angstrom": [[11.361, 0.0, 0.0], [0.0, 11.361, 0.0], [0.0, 0.0, 32.604]], "sites_fractional": [["Ge", 0.9743, 0.9854, 0.4392], ["Ge", 0.2771, 0.2835, 0.432], ["Ge", 0.9972, 0.5045, 0.4268], ["Ge", 0.1963, 0.7162, 0.4394], ["Ge", 0.4885, 0.0212, 0.4368], ["Ge", 0.8033, 0.2889, 0.4385], ["Ge", 0.4896, 0.4851, 0.4394], ["Ge", 0.7479, 0.7924, 0.4394], ["Ge", 0.1306, 0.3828, 0.3882], ["Ge", 0.3689, 0.1332, 0.3898], ["Ge", 0.112, 0.8712, 0.3951], ["Ge", 0.3688, 0.6288, 0.3988], ["Ge", 0.6351, 0.3781, 0.3971], ["Ge", 0.881, 0.1314, 0.3938], ["Ge", 0.6146, 0.8912, 0.3928], ["Ge", 0.8574, 0.6377, 0.3951], ["Ge", 0.0049, 0.2498, 0.3481], ["Ge", 0.2445, 0.9962, 0.35], ["Ge", 0.9935, 0.7493, 0.3491], ["Ge", 0.2578, 0.5074, 0.3478], ["Ge", 0.5075, 0.2526, 0.3497], ["Ge", 0.7506, 0.007, 0.3494], ["Ge", 0.4974, 0.7509, 0.3512], ["Ge", 0.7479, 0.5029, 0.3495], ["Ge", 0.125, 0.125, 0.3049], ["Ge", 0.375, 0.375, 0.3049], ["Ge", 0.125, 0.625, 0.3049], ["Ge", 0.375, 0.875, 0.3049], ["Ge", 0.625, 0.125, 0.3049], ["Ge", 0.875, 0.375, 0.3049], ["Ge", 0.625, 0.625, 0.3049], ["Ge", 0.875, 0.875, 0.3049], ["Ge", 0.0, 0.0, 0.2613], ["Ge", 0.25, 0.25, 0.2613], ["Ge", 0.0, 0.5, 0.2613], ["Ge", 0.25, 0.75, 0.2613], ["Ge", 0.5, 0.0, 0.2613], ["Ge", 0.75, 0.25, 0.2613], ["Ge", 0.5, 0.5, 0.2613], ["Ge", 0.75, 0.75, 0.2613], ["Ge", 0.125, 0.375, 0.2178], ["Ge", 0.375, 0.125, 0.2178], ["Ge", 0.125, 0.875, 0.2178], ["Ge", 0.375, 0.625, 0.2178], ["Ge", 0.625, 0.375, 0.2178], ["Ge", 0.875, 0.125, 0.2178], ["Ge", 0.625, 0.875, 0.2178], ["Ge", 0.875, 0.625, 0.2178], ["Ge", 0.0, 0.25, 0.1742], ["Ge", 0.25, 0.0, 0.1742], ["Ge", 0.0, 0.75, 0.1742], ["Ge", 0.25, 0.5, 0.1742], ["Ge", 0.5, 0.25, 0.1742], ["Ge", 0.75, 0.0, 0.1742], ["Ge", 0.5, 0.75, 0.1742], ["Ge", 0.75, 0.5, 0.1742], ["Ge", 0.125, 0.125, 0.1307], ["Ge", 0.375, 0.375, 0.1307], ["Ge", 0.125, 0.625, 0.1307], ["Ge", 0.375, 0.875, 0.1307], ["Ge", 0.625, 0.125, 0.1307], ["Ge", 0.875, 0.375, 0.1307], ["Ge", 0.625, 0.625, 0.1307], ["Ge", 0.875, 0.875, 0.1307], ["Ge", 0.0, 0.9966, 0.0881], ["Ge", 0.25, 0.25, 0.0869], ["Ge", 0.0018, 0.4968, 0.0848], ["Ge", 0.2536, 0.7469, 0.0849], ["Ge", 0.5033, 0.9958, 0.0858], ["Ge", 0.7524, 0.2467, 0.0856], ["Ge", 0.5019, 0.5013, 0.0848], ["Ge", 0.7534, 0.7444, 0.0877], ["Ge", 0.1276, 0.3712, 0.0403], ["Ge", 0.371, 0.1194, 0.0438], ["Ge", 0.121, 0.8711, 0.0436], ["Ge", 0.3804, 0.6266, 0.0376], ["Ge", 0.6269, 0.371, 0.0407], ["Ge", 0.8781, 0.1172, 0.0433], ["Ge", 0.6355, 0.8691, 0.0436], ["Ge", 0.8697, 0.6173, 0.0407], ["Ge", 0.0162, 0.2242, 0.0001], ["Ge", 0.2216, 0.0188, 0.0025], ["Ge", 0.9813, 0.7591, 0.0004], ["Ge", 0.272, 0.4783, 0.9966], ["Ge", 0.4805, 0.2585, 0.0015], ["Ge", 0.7727, 0.9762, 0.9988], ["Ge", 0.5359, 0.7341, 0.9964], ["Ge", 0.7293, 0.5087, 0.993], ["O", 0.0791, 0.9094, 0.9139], ["Sc", 0.4658, 0.4071, 0.5343], ["Sc", 0.728, 0.6836, 0.7537], ["Sc", 0.1061, 0.685, 0.8105], ["O", 0.7282, 0.7588, 0.9129], ["O", 0.4873, 0.1994, 0.872], ["O", 0.0236, 0.4355, 0.891], ["Sc", 0.7797, 0.4626, 0.6714], ["Sc", 0.5557, 0.8883, 0.5239], ["O", 0.744, 0.1986, 0.8881], ["O", 0.9105, 0.506, 0.6349], ["O", 0.6549, 0.281, 0.7977], ["O", 0.5366, 0.1445, 0.6374], ["O", 0.5449, 0.5181, 0.4892], ["Sc", 0.1047, 0.5863, 0.9101], ["Sc", 0.2535, 0.9142, 0.7896], ["Sc", 0.1713, 0.6385, 0.7181], ["O", 0.7185, 0.6249, 0.6311], ["O", 0.7096, 0.0295, 0.9551], ["Sc", 0.9305, 0.5785, 0.5794], ["Si", 0.2431, 0.3365, 0.6917], ["O", 0.3871, 0.374, 0.4571], ["Sc", 0.3209, 0.5484, 0.6477], ["O", 0.3998, 0.0373, 0.799], ["O", 0.8834, 0.8865, 0.6703], ["O", 0.9764, 0.5248, 0.8178], ["Si", 0.5954, 0.8149, 0.908], ["O", 0.4978, 0.8972, 0.7348], ["Sc", 0.4501, 0.7901, 0.5999], ["Sc", 0.8771, 0.6977, 0.659], ["O", 0.8962, 0.907, 0.863], ["Sc", 0.555, 0.9329, 0.7928], ["O", 0.4297, 0.9575, 0.4818], ["Sc", 0.5135, 0.7543, 0.697], ["O", 0.2819, 0.7912, 0.9011], ["Si", 0.1923, 0.4541, 0.5618], ["Sc", 0.1089, 0.1743, 0.514], ["O", 0.0131, 0.6939, 0.9527], ["O", 0.5609, 0.636, 0.7437], ["O", 0.5463, 0.4356, 0.8878], ["O", 0.5814, 0.9371, 0.8833], ["O", 0.1374, 0.3244, 0.5508], ["O", 0.195, 0.2134, 0.6612], ["O", 0.1374, 0.8472, 0.8292], ["Sc", 0.6557, 0.5728, 0.9005], ["O", 0.7746, 0.2218, 0.4872], ["O", 0.9476, 0.0804, 0.8192], ["Sc", 0.2642, 0.4248, 0.8225], ["O", 0.9169, 0.3905, 0.4546], ["O", 0.1752, 0.8475, 0.5649], ["O", 0.7017, 0.7955, 0.7045], ["Si", 0.7837, 0.915, 0.7051], ["O", 0.2234, 0.209, 0.4739], ["Si", 0.6466, 0.1656, 0.4992], ["Sc", 0.3707, 0.1699, 0.7547], ["O", 0.7621, 0.5689, 0.8519], ["Sc", 0.5191, 0.1356, 0.5759], ["O", 0.8081, 0.5823, 0.5382], ["Si", 0.0019, 0.4007, 0.8428], ["Si", 0.8839, 0.6248, 0.8376], ["O", 0.2408, 0.4266, 0.608], ["O", 0.6111, 0.4331, 0.6421], ["Sc", 0.362, 0.6895, 0.8619], ["O", 0.4862, 0.8756, 0.6525], ["O", 0.1859, 0.469, 0.6879], ["O", 0.4002, 0.2695, 0.5747], ["Sc", 0.4281, 0.3287, 0.9134], ["O", 0.2232, 0.5285, 0.9496], ["O", 0.2675, 0.6899, 0.6148], ["O", 0.7644, 0.4658, 0.9414], ["O", 0.1477, 0.8027, 0.7517], ["O", 0.1467, 0.9635, 0.6589], ["O", 0.3425, 0.6566, 0.7057], ["Sc", 0.7099, 0.194, 0.7419], ["O", 0.1003, 0.3321, 0.8161], ["O", 0.3718, 0.7717, 0.8068], ["O", 0.8627, 0.8859, 0.4565], ["O", 0.2118, 0.5764, 0.775], ["O", 0.5198, 0.2086, 0.9522], ["O", 0.5634, 0.5226, 0.5709], ["Sc", 0.7928, 0.1858, 0.8247], ["O", 0.9693, 0.6776, 0.8737], ["O", 0.5997, 0.7712, 0.5666], ["O", 0.1269, 0.1266, 0.981], ["O", 0.2955, 0.3271, 0.8742], ["Sc", 0.0411, 0.1749, 0.7768], ["O", 0.3812, 0.3698, 0.9783], ["O", 0.5285, 0.6998, 0.8861], ["O", 0.8901, 0.7166, 0.7993], ["Si", 0.2236, 0.9148, 0.915], ["O", 0.5276, 0.8257, 0.9529], ["Si", 0.5995, 0.5574, 0.6182], ["O", 0.1786, 0.0781, 0.8065], ["O", 0.2053, 0.591, 0.8565], ["Sc", 0.6545, 0.6329, 0.5279], ["O", 0.5211, 0.1805, 0.7235], ["Sc", 0.2375, 0.6918, 0.5411], ["Sc", 0.5115, 0.0204, 0.6869], ["Sc", 0.9103, 0.8162, 0.9126], ["Sc", 0.8233, 0.9094, 0.8067], ["O", 0.4207, 0.5157, 0.817], ["Sc", 0.0636, 0.9898, 0.8545], ["Sc", 0.1211, 0.8042, 0.6209], ["O", 0.7018, 0.0308, 0.7035], ["O", 0.5719, 0.261, 0.5256], ["Sc", 0.2439, 0.2361, 0.5946], ["O", 0.66, 0.7717, 0.4843], ["O", 0.4399, 0.9791, 0.5685], ["O", 0.8812, 0.87, 0.9786], ["O", 0.6778, 0.8095, 0.796], ["O", 0.1004, 0.5614, 0.5573], ["O", 0.5895, 0.132, 0.4546], ["O", 0.2183, 0.7803, 0.4872], ["Sc", 0.3258, 0.1505, 0.8466], ["O", 0.3213, 0.0599, 0.7043], ["O", 0.3763, 0.2839, 0.8022], ["Sc", 0.8511, 0.3271, 0.911], ["O", 0.8726, 0.2163, 0.7643], ["O", 0.3777, 0.3632, 0.6761], ["O", 0.6417, 0.0525, 0.5302], ["O", 0.3066, 0.5016, 0.536], ["O", 0.7114, 0.3111, 0.6973], ["O", 0.6982, 0.0419, 0.7986], ["O", 0.9381, 0.2686, 0.9572], ["O", 0.4874, 0.6318, 0.6374], ["Sc", 0.6138, 0.1015, 0.9098], ["Sc", 0.0345, 0.8912, 0.7104], ["O", 0.616, 0.6091, 0.9745], ["O", 0.8217, 0.5917, 0.7103], ["O", 0.0274, 0.0487, 0.4839], ["O", 0.0585, 0.7309, 0.6807], ["O", 0.2803, 0.9463, 0.9597], ["O", 0.1002, 0.5953, 0.4548], ["O", 0.884, 0.3258, 0.848], ["Si", 0.189, 0.0777, 0.6861], ["Sc", 0.5281, 0.3464, 0.8299], ["Sc", 0.2912, 0.9416, 0.5325], ["O", 0.3886, 0.781, 0.5405], ["Sc", 0.547, 0.29, 0.672], ["O", 0.8748, 0.9111, 0.7451], ["O", 0.9658, 0.7315, 0.606], ["O", 0.2471, 0.0241, 0.8829], ["Sc", 0.4007, 0.6264, 0.77], ["O", 0.0899, 0.0709, 0.7229], ["O", 0.2106, 0.0989, 0.5555], ["O", 0.2296, 0.2771, 0.7361]]}, "definitions": "The barrier for holes is the channel's valence edge less the insulator's, and that for electrons is the insulator's conduction edge less the channel's. By our own rule, the glass's valence edge passes over one filled level for every 20 anions, which in oxides usually puts it 0.2 to 0.7 eV under the highest, and with nitrogen can put it further. Its conduction edge passes over up to as many empty levels that are spread over fewer than ten atoms.", "run_times": ["r²SCAN and HSE06 on the channel's crystal in our DFT code (8 atoms): 44 s on 16 vCPUs (Intel Xeon).", "melt, quench and vibrations of the glass with PET-MAD, 6 runs (104 atoms): 2,207 to 3,698 s each on 4 vCPUs (AMD EPYC).", "r²SCAN relaxation of the glass in our DFT code, 6 runs (104 atoms): 106 to 353 s each on 16 vCPUs (AMD EPYC, Intel Xeon).", "levels of the glass in our DFT code, once with HSE06 and twice with dielectric-dependent PBE0, 6 runs (104 atoms): 241 to 476 s each on 16 vCPUs (AMD EPYC, Intel Xeon).", "melt and quench of the insulator on the channel with PET-MAD, 10 runs (234 atoms): 721 to 1,499 s each on 16 vCPUs (AMD EPYC, Intel Xeon).", "r²SCAN relaxation of the stack in our DFT code, 10 runs (234 atoms): 256 to 533 s each on 16 vCPUs (AMD EPYC, Intel Xeon)."]}